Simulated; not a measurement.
{"formula": "Na3CoIn3O8", "space_group": "R-3m", "property": "effective masses", "method": {"name": "r²SCAN+U without spin–orbit coupling or phonons, as the bare bands' conductivity masses, averaged over each edge's carriers at 300 K", "program": "The DFT code and BoltzTraP2 26.3.1", "known_error": "We have no test on magnets, whose masses depend strongly on the functional and the U."}, "notes": ["A carrier's mass is the harmonic mean over directions.", "The distance to the next band is the least at one k-point, among the states within 0.1 eV of the edge.", "A density-of-states mass is that of one band with both spins which would hold as many carriers.", "Spin–orbit coupling on its heavy atoms can change the masses markedly.", "The moments are held in their order, which a real crystal may have lost at 300 K. Another order, even of nearly the same energy, can halve or double a heavy mass.", "Values are capped at 50 mₑ. A heavier mass is only rough, and the interpolation's noise can make it far too light.", "These masses can depend strongly on the U, and with the same U two codes differed by a quarter in one of our tests. Real carriers in such a crystal may hop as small polarons, which are left out.", "Coordinates of k are in the reciprocal axes of the conventional cell.", "The remaining notes are on the crystal's structure and ground state.", "In our tests on oxides, the gap in r²SCAN with a U missed measured ones by 0.5 eV on average, and was about as often too wide as too narrow.", "r²SCAN+U can choose the wrong magnetic order, or give one to a crystal that really has none."], "caution": "Some of these results are doubtful; see the notes after them.", "structure": {"cell": {"a": 6.316, "c": 16.278}, "sites": [["Na", "9d", 0.5, 0, 0.5], ["Co", "3a", 0, 0, 0], ["In", "9e", 0.5, 0, 0], ["O", "6c", 0, 0, 0.262], ["O", "18h", 0.1481, 0.8519, 0.0646]], "relaxed_in": "r²SCAN+U (U = 2.3 eV on Co)", "starting_structure": "a calculated one from the Alexandria database"}, "values": {"electron_mass_mₑ": 1.2, "electron_masses_by_direction_mₑ": {"in the ab plane": 1.0, "along c": 1.7}, "electron_density_of_states_mass_mₑ": 1.5, "effective_density_of_conduction_states_at_300_K_per_cm3": 4.8e+19, "conduction_bottom_at": "zone-boundary point k = (0, 0.5, 1)", "distance_to_the_next_conduction_band_of_its_spin_eV": 0.55, "distance_to_the_conduction_bottom_of_the_other_spin_eV": 0.5, "hole_mass_mₑ": 2.5, "hole_masses_by_direction_mₑ": {"in the ab plane": 1.7, "along c": "over 50"}, "hole_density_of_states_mass_mₑ": 5.4, "effective_density_of_valence_states_at_300_K_per_cm3": 3.1e+20, "valence_top_at": "zone-boundary point k = (0, 0, 1.5)", "distance_to_the_next_valence_band_of_its_spin_eV": 0.0, "distance_to_the_valence_top_of_the_other_spin_eV": 0.11}, "ground_state": {"method": "r²SCAN+U", "program": "dft", "energy_above_hull_meV_per_atom": 51, "magnetic_order": "ferromagnetic", "kind_of_order_is_decided_in_this_method": false}, "notes_on_the_results": {"notes": ["Holes, whose edge lies at the zone-boundary point k = (0, 0, 1.5): 1.68 mₑ in the ab plane and 1100 along c, with a harmonic mean of 2.52. Their density-of-states mass, that of one band with both spins which would hold as many carriers as all their valleys do, is 5.39 mₑ. Two bands of one spin meet at the edge, to within 5 meV. The other spin's edge lies about 0.11 eV lower.", "The gap of these bands, 1.55 eV, is well under HSE06's, 2.72, but HSE06 can overstate the gaps of such compounds, so either may be the nearer.", "The remaining notes are on the crystal's structure and ground state.", "The magnetic order is undecided, since the lowest states are too close to rank with confidence.", "The gap depends on the order: in r²SCAN+U and on the same k-points, another state, with opposed spins and no net moment, has a gap that is 0.17 eV wider."]}, "run_times": {"this_property": ["r²SCAN+U single point with band energies, 5 runs (15 atoms, 6×6×6 k-mesh, spin-polarised): from 8 s (bands at 44 k-points) to 30 s (bands at 320 k-points) on 16 vCPUs, summing to 94 s.", "BoltzTraP2, band interpolation and Boltzmann transport (15 atoms, 13 bands, 532 irreducible k-points): 9 s on 4 vCPUs (Intel Xeon).", "Together these used 26 vCPU-minutes."]}}